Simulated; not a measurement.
{"formula": "Ba3SrZn2", "space_group": "P4/mmm", "property": "optical response and colour of a metal", "method": {"name": "r²SCAN", "program": "dft", "known_error": "In our tests on 21 metals, its reflectance near 633 nm missed the measured one by 4 percentage points in the median, but by 19 to 28 in copper, TiN and AuAl₂, and in an earlier test by 38 in VN."}, "notes": ["The spectrum is that of independent particles, without local fields or spin–orbit coupling. The free electrons' damping isn't calculated, but taken as 0.1 eV. The transitions between bands are smeared by 0.1 eV, and their lifetimes, which would smooth peaks and dips, are left out."], "caution": "Some of these results are doubtful; see the notes after them.", "structure": {"cell": {"a": 4.144, "c": 14.92}, "sites": [["Ba", "1a", 0, 0, 0], ["Ba", "2g", 0, 0, 0.265], ["Sr", "1d", 0.5, 0.5, 0.5], ["Zn", "2h", 0.5, 0.5, 0.1395]], "relaxed_in": "r²SCAN", "starting_structure": "a calculated one from the Alexandria database"}, "values": {"unscreened_plasma_energy_of_free_electrons_eV": null, "reflectance_percent": null, "colour_CIELAB": null}, "ground_state": {"method": "r²SCAN", "program": "dft", "energy_above_hull_meV_per_atom": 27, "magnetic_order": "ferromagnetic", "kind_of_order_is_decided_in_this_method": false}, "notes_on_the_results": {"notes": ["The DFT code's run for the spectrum lost most of the crystal's weak moments, so these figures aren't those of its magnetic state. They aren't given as values.", "The free electrons' plasma energy is 2.71 eV (3.0 across c and 2.0 along c). The plasmon is given for light polarised across c, where the crystal conducts best. With the transitions between bands, the lowest plasmon lies at 7.53 eV, where that polarisation's ε₁ rises through zero and ε₂, with the free electrons' part, is 0.73. By axis, the lowest plasmons are: 7.53 eV across c and 7.70 eV (a zero at 0.31 eV is too damped) along c.", "The transitions between bands give a mean ε₂ of 60 at 0.5 eV, 28 at 1 eV, 9.1 at 2 eV, 2.8 at 3 eV and 2.4 at 5 eV. Up to 8 eV, it has a local peak of 4.3 at 4.2 eV. For light polarised across c, their ε₂ is already over 1 at 0.3 eV, the lowest energy that is looked at, so no onset is given. A clear window, in which it stays under 1 just above the plasmon, is looked for only where the plasmon lies under 5 eV.", "At 633 nm (1.96 eV) the mean ε is −6.7 + 9.3i, so that −ε₁/ε₂ is 0.72, and a flat surface reflects 60%, as a mean over polarisations. By axis it reflects 63% across c and 56% along c, a contrast of 7 points.", "It reflects 62% at 450 nm, 58% at 550 nm and 62% at 650 nm, with a dip to 57% at 574 nm. In daylight that is a lightness L* of 82, with a* = −1 (red is positive and green negative) and b* = −2 (yellow is positive and blue negative), for a chroma of 2.", "An opaque piece absorbs 38% of sunlight (AM1.5G), and a free film 10 nm thick, with its ε averaged over directions, would pass 43% of daylight.", "A sphere of it in water, far smaller than the wavelength, has a cross-section for absorption, in μm² for each μm³, of 48 from 400 to 700 nm and 7.4 from 700 to 1350 nm, as means over photon energy. Between 0.5 and 5 eV its most prominent peak is at 2.92 eV, where it is 97 and ε is −3.7 + 3.1i for the polarisation that absorbs most. By 5 eV it has risen further, to 122. The sphere's plasmon needs ε₁ near −3.5 and a small ε₂.", "From 800 to 2500 nm the transitions between bands give a mean ε₂ of 30. Within that range their ε₂ is 60 at 0.5 eV, 41 at 0.75 eV, 28 at 1 eV, 17 at 1.25 eV and 17 at 1.5 eV.", "From 3.53 eV to 3.85 eV, ε₁ is negative for one polarisation and positive for another, and that is the widest of several such stretches. But to count as hyperbolic it has to be larger in size than ε₂ in both, and no such range is 0.05 eV wide. Within that stretch it comes nearest at 3.59 eV, where ε is −0.41 + 3.3i across c and 0.40 + 3.2i along c.", "The remaining notes are on the crystal's structure and ground state.", "Another structure of this formula, one from OQMD in space group P4mm, lies 23 meV per atom below the crystal.", "The magnetic order is undecided, since no order with opposed spins was tried. DFT often gives a metal weak moments that the real one lacks, so this one's may not be real."]}, "run_times": {"this_property": ["r²SCAN single point with independent-particle optics (6 atoms, 392 k-points, 87 empty bands, k·p interpolation between the k-points, spin-polarised): 51 min on 4 vCPUs (Intel Xeon)."]}}